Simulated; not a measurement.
{"formula": "K3NaU2Se6", "space_group": "C2/m", "property": "band gap", "method": {"name": "HSE06, without phonons or spin–orbit coupling", "program": "dft", "known_error": "We have no test on such magnets, and in our tests on four magnetic dioxides of actinides HSE06 missed the measured gap by 0.3 eV on average."}, "notes": ["HSE06 with spin–orbit coupling isn't set up here for magnets.", "Spin–orbit coupling, which is left out, splits a partly filled f shell, and may change this gap markedly.", "The remaining notes are on the crystal's structure and ground state.", "A partly filled 5f shell has several states in r²SCAN, and a calculation can end in one that is up to 0.1 eV per atom above the lowest, with another gap and another ranking of the magnetic orders.", "The ground state's moments on uranium are the spins alone, without the orbital moments that spin–orbit coupling brings. The real moments on uranium, and their order, may be quite different, or they may vanish.", "r²SCAN puts the filled 5f levels of uranium too high and the empty ones too low, which can close a gap, and then makes its magnetic order unreliable.", "The ground state's two gaps alone don't show whether spin–orbit coupling has inverted the bands.", "r²SCAN+rVV10 can give a metal moments that are too large, or that the real one lacks, and can choose the wrong order."], "caution": "Some of these results are doubtful; see the notes after them.", "structure": {"cell": {"a": 7.356, "b": 12.734, "c": 7.904, "beta": 108}, "sites": [["K", "2a", 0, 0, 0], ["K", "4g", 0, 0.3421, 0], ["Na", "2d", 0, 0.5, 0.5], ["U", "4h", 0, 0.1675, 0.5], ["Se", "4i", 0.215, 0, 0.7063], ["Se", "8j", 0.2481, 0.3223, 0.7102]], "relaxed_in": "r²SCAN+rVV10", "starting_structure": "a calculated one from the Alexandria database"}, "values": {"band_gap_eV": 2.16, "gap_type": "direct", "valence_top_at": "Γ", "conduction_bottom_at": "Γ", "least_direct_gap_eV": 2.16, "band_gap_with_spin_orbit_eV": null}, "ground_state": {"method": "r²SCAN+rVV10", "program": "dft", "energy_above_hull_meV_per_atom": 0, "band_gap_eV": 0.0, "band_gap_with_spin_orbit_eV": 0.12, "magnetic_order": "ferromagnetic"}, "notes_on_the_results": {"notes": ["Both edges belong to the majority spin.", "HSE06's state is the lower of two that were found with the d or f orbitals filled differently, by 52 meV per atom.", "The structure was relaxed as a metal's, since r²SCAN+rVV10 leaves it no gap.", "The remaining notes are on the crystal's structure and ground state.", "The gap depends on the magnetic order: on the k-points of the final runs in r²SCAN+rVV10, an order with opposed spins at +19.5 meV per U has a gap of about 0.4 eV, where the given order has none.", "The ground state's bands, in r²SCAN+rVV10, touch or overlap only slightly, and that functional can close a real gap."]}, "run_times": {"this_property": ["HSE06 single point with band energies (12 atoms, 45 k-points, bands at 10 k-points, spin-polarised): 13 min on 16 vCPUs (Intel Xeon).", "HSE06 single point with band energies (12 atoms, 45 k-points, bands at 10 k-points, spin-polarised): 22 min on 32 vCPUs (Intel Xeon).", "PBEsol+U single point, 2 runs (12 atoms, 8 k-points, spin-polarised): 14 s to 2.0 min each on 4 vCPUs (Intel Xeon).", "PBEsol+U search for the lowest filling of the orbitals (12 atoms, 8 k-points, spin-polarised, light settings): 3.9 min on 4 vCPUs (Intel Xeon).", "Together these used 16 vCPU-hours."]}}